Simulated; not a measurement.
{"formula": "C3H6O2", "space_group": "P2_1/c", "property": "effective masses", "method": {"name": "r²SCAN+rVV10 without spin–orbit coupling or phonons, as the bare bands' conductivity masses, averaged over each edge's carriers at 300 K", "program": "The DFT code and BoltzTraP2 26.3.1"}, "notes": ["A carrier's mass is the harmonic mean over directions.", "The distance to the next band is the least at one k-point, among the states within 0.1 eV of the edge.", "Coordinates of k are in the reciprocal axes of the conventional cell.", "The remaining notes are on the crystal's structure and ground state.", "In a crystal of molecules, the gap in r²SCAN+rVV10 was typically 35 to 45% narrower than by G₀W₀ in our tests."], "caution": "Some of these results are doubtful; see the notes after them.", "values": {"electron_mass_mₑ": 2.5, "electron_masses_by_direction_mₑ": {"along b": 1.7, "at 6° from c": 1.9, "at 6° from the normal to the bc plane": 10}, "electron_density_of_states_mass_mₑ": 2.9, "effective_density_of_conduction_states_at_300_K_per_cm3": 1.3e+20, "conduction_bottom_at": "zone-boundary point k = (0.5, 0, 0)", "distance_to_the_next_conduction_band_eV": 0.17, "hole_mass_mₑ": 5.9, "hole_masses_by_direction_mₑ": {"at 16° from [101]": 4.0, "along b": 4.4, "at 35° from [10−1]": 31}, "hole_density_of_states_mass_mₑ": 7.0, "effective_density_of_valence_states_at_300_K_per_cm3": 4.6e+20, "valence_top_at": "Γ", "distance_to_the_next_valence_band_eV": 0.0}, "structure": {"cell": {"a": 3.803, "b": 8.885, "c": 10.681, "beta": 88.33}, "sites": [["C", "4e", 0.0683, 0.0844, 0.1431], ["C", "4e", 0.2135, 0.1849, 0.2441], ["C", "4e", 0.3308, 0.1013, 0.3569], ["H", "4e", -0.0218, 0.1522, 0.0653], ["H", "4e", 0.0166, 0.2335, 0.7776], ["H", "4e", 0.1523, 0.5171, 0.3209], ["H", "4e", 0.2682, 0.0066, 0.1065], ["H", "4e", 0.4091, 0.6201, 0.9925], ["H", "4e", 0.4339, 0.2535, 0.2092], ["O", "4e", 0.261, 0.5323, 0.8764], ["O", "4e", 0.4864, 0.6834, 0.0657]], "relaxed_in": "r²SCAN+rVV10", "starting_structure": "a measured one from the Crystallography Open Database"}, "ground_state": {"method": "r²SCAN+rVV10", "program": "dft", "energy_above_hull_meV_per_atom": 90, "magnetic_order": "none"}, "notes_on_the_results": {"notes": ["The remaining notes are on the crystal's structure and ground state.", "Its volume ends 10% smaller than in the measured structure from which it began. The calculation leaves out thermal and zero-point expansion."], "on_the_method": {"known_error": "We have no test on crystals of molecules or on bands as narrow as its holes', whose masses depend strongly on the functional, and whose real carriers often hop as small polarons."}}, "run_times": {"this_property": ["r²SCAN+rVV10 single point with band energies, 7 runs (44 atoms, 24 k-points): from 7 s (bands at 1 k-point) to 25 s (bands at 320 k-points) on 16 vCPUs (AMD EPYC), summing to 1.9 min.", "BoltzTraP2, band interpolation and Boltzmann transport (44 atoms, 6 bands, 629 irreducible k-points): 25 s on 4 vCPUs (AMD EPYC).", "Together these used 32 vCPU-minutes."]}}